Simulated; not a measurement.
{"film": "amorphous In–Ga–Zn oxide (In:Ga:Zn = 2:1:1)", "defect": "an oxygen vacancy", "method": "Plane-wave PAW DFT in VASP 6.6.1, with the potentials In_d, Ga_d_GW, Zn, O and H, at 450 eV, in a periodic amorphous cell of about 72 metal atoms, made self-consistent at the one k-point (¼, ¼, ¼). Each run begins with a rough one in PBEsol, which in a charged cell gives a BRMIX warning, as it starts from neutral atoms. Every run is a single point at a structure that r²SCAN relaxed in our DFT code, in a cell that a learned potential had quenched. A defect's structure is a minimum from a search about one site. It needn't be the lowest there, nor its charge the stable one. The cell has one defect for about 100 O, and a uniform background cancels any charge. Its O are matched to the perfect film's by the least movement, which also names any vacant site, and a distance from the defect is from the nearest of that site and its H. The O K edge is the absorption of X-rays by one O's 1s electron, in the dipole approximation, as the mean of three polarisations. The cell is made self-consistent, without spin, with a whole 1s electron or half of one taken from that O and from the cell, in the meta-GGA r²SCAN or LAK. With that density held, the empty levels are found at four special k-points. A line's energy is its level, plus the cost in total energy of the whole hole in the same functional, plus one constant for each method, which puts crystalline ZnO's highest peak at 537.6 eV, the median of seven published spectra, which span 1.1 eV. Lines are Gaussians, 1 eV wide at half height, and there are no vibrations or excitations of a second electron. Everything is for 528 to 548 eV. The edge is where the cross-section first reaches 0.25 Mb, the mean energy is weighted by it, and a peak is a maximum that stands out by 3% of the highest. An initial-state shift is the depth of r²SCAN's 1s level with no hole, less the mean in the perfect cell. For that, the levels of the half of the atoms that lie furthest from the defect are aligned with the perfect cell's. The O is the hydroxyl's, or at a vacancy the one within 4 Å whose level the vacancy changes most, up or down. It's compared with the O at the same site of the perfect film. A film's spectrum would be the mean over all its O. In, Ga and Zn count as bonded to O within 2.65, 2.35 and 2.5 Å, and to H within 2.45, 2.2 and 2.25, and H to O within 1.3.", "film's_making": "The film is modelled by 8 cubic, periodic and stoichiometric cells of 171 atoms, with no surface and no hydrogen of their own. A learned potential cooled each from a melt, at 10 K/ps from 1,900 to 700 K, at no pressure. r²SCAN relaxed the cells to zero pressure, though a cube keeps a shear stress of about 1 GPa, and aged them: it put a vacancy (neutral, and +2) or a proton at each O, or a hydride beside each metal atom, relaxed, undid that and relaxed again, and kept any form that was over 0.04 eV lower with no O–O or metal–metal bond. A wider search can still find lower ones. A sputtered or ALD film isn't made so, and its structure may differ.", "known_errors": "At three sites in r²SCAN with a whole hole, a 3×3×3 mesh in place of the four k-points changed the cross-section by 1% on average, and moved the edge and peaks by at most 0.1 eV, though a faint peak can come or go. No larger cell was tried, and no second code has repeated a spectrum.", "lab_check": "Six measured peaks of crystalline β-Ga₂O₃, In₂O₃ and Mg(OH)₂ were compared with our nearest ones. On the scale that we had fixed beforehand, from the highest peaks of ZnO and MgO, r²SCAN's with a whole hole were 1.0 eV off on average, or 30% of the peaks' spacing, which misses our bar of 15%. That matched different peaks of MgO, so after seeing the spectra we set the scale here on ZnO alone. On it the miss is 0.5 eV (15%) with a whole hole in either functional, which is no fresh test. Half a hole does as well on the oxides, but gives no separate first peak in the hydroxide. The heights weren't checked, and we found no measured spectrum of a film like these or of a defect.", "series": "O K edges: oxygen vacancies in amorphous In–Ga–Zn oxide (In:Ga:Zn = 2:1:1)", "cell": {"name": "cell 2, site 84", "atoms_with_no_defect": "In36 Ga18 Zn18 O99", "side_Å": 13.01, "film's_density_g/cm³": 6.1}, "charge": "0", "metals_about_the_vacant_site_in_the_perfect_film": "In2GaZn", "atoms_within_4_Å_of_the_defect_or_described_below,_by_their_numbers_in_this_cell,_xyz_in_Å": "the vacant site: 0.00 0.00 0.00; Zn 65: 1.25 -0.09 0.68; O 83: -1.41 1.08 -1.21; In 2: -0.62 2.06 0.67; O 152: 0.66 -1.90 1.28; In 21: -1.07 -2.14 0.04; Ga 37: -0.55 -0.01 -2.37; O 107: -0.17 -1.77 -1.83; O 94: 2.49 0.73 -0.68; O 100: 0.96 0.76 -3.03; O 157: 2.59 0.44 2.07; O 161: -2.68 1.62 1.31; O 114: -3.01 -1.51 -0.60; O 72: -1.98 -2.02 1.96; O 149: 0.95 3.31 -0.64; Zn 55: -0.37 -1.70 3.06; Zn 68: 1.90 2.25 -1.94; In 7: -3.41 -0.43 1.34; O 79: 2.78 -2.16 -1.30; In 0: 1.15 1.40 3.30; O 140: 0.68 3.12 2.19; In 35: 3.12 -0.44 -2.33; Ga 44: -2.24 2.65 -1.84; Zn 60: -3.43 -0.17 -2.02", "about_this_form": ["A wider search in r²SCAN has since found a lower form at this site and charge.", "In r²SCAN this form's highest filled level lies over the conduction edge or within 0.3 eV of it, so in a larger cell the band may take its electrons.", "The perfect film here is a lower form of the cell, to which the search for this defect led."], "O": "atom 79", "is": "the most changed O within 4 Å", "neighbours_(and_how_many_O_each_metal_has)": "Ga at 1.92 Å (5 O), In at 2.02 Å (5 O), In at 2.03 Å (6 O)", "from_the_defect_Å": 3.75, "in_the_perfect_film": "Ga at 2.01 Å (5 O), In at 2.07 Å (5 O), In at 2.08 Å (6 O), Zn at 2.18 Å (5 O)", "moved_from_there_Å": 0.29, "initial-state_shift_in_r²SCAN_eV": -0.55, "of_which_the_change_from_the_perfect_film_eV": -0.55, "absorption_in_the_perfect_film": {"cross-section_in_Mb_at_every_0.5_eV_from_528_eV": {"r²SCAN, whole hole": "0.00 0.00 0.00 0.00 0.00 0.01 0.03 0.08 0.18 0.35 0.59 0.83 1.04 1.18 1.12 0.94 0.72 0.58 0.52 0.56 0.64 0.73 0.74 0.72 0.69 0.61 0.54 0.57 0.57 0.48 0.39 0.35 0.33 0.35 0.36 0.32 0.29 0.29 0.32 0.34 0.33", "r²SCAN, half a hole": "0.00 0.00 0.00 0.00 0.01 0.03 0.06 0.11 0.22 0.37 0.55 0.76 0.96 1.10 1.17 1.12 0.92 0.73 0.65 0.67 0.76 0.81 0.86 0.90 0.85 0.76 0.78 0.82 0.71 0.57 0.49 0.44 0.43 0.44 0.41 0.36 0.34 0.36 0.38 0.38 0.39", "LAK, whole hole": "0.00 0.00 0.00 0.00 0.00 0.01 0.03 0.09 0.19 0.35 0.58 0.80 1.03 1.18 1.10 0.90 0.70 0.57 0.51 0.53 0.62 0.71 0.70 0.67 0.65 0.57 0.51 0.53 0.55 0.47 0.39 0.35 0.33 0.34 0.36 0.32 0.29 0.29 0.32 0.33 0.32"}, "peaks_in_eV_(and_Mb)": {"r²SCAN, whole hole": "534.6 (1.18), 538.7 (0.75), 541.7 (0.59)", "r²SCAN, half a hole": "535.1 (1.17), 539.5 (0.90), 541.4 (0.82)", "LAK, whole hole": "534.5 (1.18), 538.7 (0.72), 541.8 (0.56)"}, "edge_eV": {"r²SCAN, whole hole": 532.23, "r²SCAN, half a hole": 532.13, "LAK, whole hole": 532.22}, "mean_energy_eV": {"r²SCAN, whole hole": 538.6, "r²SCAN, half a hole": 538.87, "LAK, whole hole": 538.6}}, "absorption_with_the_defect": {"cross-section_in_Mb_at_every_0.5_eV_from_528_eV": {"r²SCAN, whole hole": "0.00 0.00 0.00 0.00 0.01 0.03 0.09 0.16 0.30 0.53 0.69 0.76 0.80 0.82 0.75 0.63 0.53 0.48 0.50 0.59 0.71 0.78 0.78 0.79 0.81 0.77 0.69 0.58 0.48 0.41 0.40 0.41 0.41 0.44 0.44 0.39 0.37 0.38 0.41 0.41 0.38", "r²SCAN, half a hole": "0.00 0.00 0.00 0.01 0.03 0.07 0.12 0.19 0.34 0.51 0.63 0.72 0.84 0.91 0.82 0.68 0.57 0.52 0.56 0.67 0.76 0.80 0.85 0.90 0.95 0.98 0.93 0.78 0.62 0.54 0.51 0.49 0.52 0.54 0.50 0.46 0.44 0.47 0.49 0.48 0.46", "LAK, whole hole": "0.00 0.00 0.00 0.00 0.01 0.04 0.09 0.16 0.30 0.51 0.66 0.74 0.79 0.80 0.74 0.63 0.52 0.47 0.49 0.59 0.70 0.75 0.74 0.75 0.75 0.72 0.65 0.56 0.46 0.41 0.40 0.41 0.41 0.44 0.44 0.39 0.37 0.39 0.40 0.40 0.38"}, "peaks_in_eV_(and_Mb)": {"r²SCAN, whole hole": "534.4 (0.82), 539.9 (0.81), 544.7 (0.45), 547.2 (0.41)", "r²SCAN, half a hole": "534.4 (0.91), 540.5 (0.98), 544.4 (0.55), 547.0 (0.49)", "LAK, whole hole": "534.4 (0.81), 539.8 (0.75), 544.7 (0.45), 547.1 (0.41)"}, "edge_eV": {"r²SCAN, whole hole": 531.86, "r²SCAN, half a hole": 531.72, "LAK, whole hole": 531.86}, "mean_energy_eV": {"r²SCAN, whole hole": 539.02, "r²SCAN, half a hole": 539.29, "LAK, whole hole": 539.03}}, "change_from_the_perfect_film_eV": {"edge": {"r²SCAN, whole hole": -0.37, "r²SCAN, half a hole": -0.41, "LAK, whole hole": -0.36}, "mean energy": {"r²SCAN, whole hole": 0.42, "r²SCAN, half a hole": 0.42, "LAK, whole hole": 0.43}}, "run_times": ["r²SCAN ground state, with core levels and field gradients, in VASP, 2 runs (170 to 171 atoms): 737 to 908 s each on 16 vCPUs (AMD EPYC).", "r²SCAN single point with a core hole, and its absorption at that density, in VASP, 2 runs (170 to 171 atoms): 2,366 to 2,397 s each on 16 vCPUs (AMD EPYC).", "r²SCAN single point with half a core hole, and its absorption at that density, in VASP, 2 runs (170 to 171 atoms): 2,793 to 3,050 s each on 16 vCPUs (AMD EPYC).", "LAK single point with a core hole, and its absorption at that density, in VASP, 2 runs (170 to 171 atoms): 2,133 to 2,141 s each on 16 vCPUs (AMD EPYC, Intel Xeon).", "LAK ground state, with core levels and field gradients, in VASP, 2 runs (170 to 171 atoms): 497 to 960 s each on 16 vCPUs (AMD EPYC, Intel Xeon)."]}